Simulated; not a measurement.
{"formula": "Au8In2Ga", "space_group": "Immm", "property": "plasma frequency and Fermi velocity", "method": {"name": "r²SCAN", "program": "The DFT code and BoltzTraP2 26.3.1", "known_error": "In our tests on 28 metals, its plasma frequencies missed the measured ones by 13% in the median and were mostly too high, most of all in the magnets Fe and FeSn, at 1.7 and 2.6 times the measured."}, "notes": ["BoltzTraP2 interpolated the bands from 1173 irreducible k-points. The sums over the Fermi surface are at 300 K, without spin–orbit coupling. The plasma frequency is Drude's, unscreened. All electrons are taken to have one mean free path λ, which isn't calculated. Correlations that make electrons heavier are left out."], "caution": "The crystal's structure or ground state is in some doubt; see the notes after the results.", "values": {"plasma_frequency_eV": 6.69, "rms_fermi_velocity_1e5_m_per_s": 10.8, "resistivity_times_mean_free_path_1e-16_ohm_m2": 12.5, "lowest_plasma_frequency_eV": 5.69, "highest_plasma_frequency_eV": 7.43, "resistivity_times_mean_free_path_along_best_axis_1e-16_ohm_m2": 10.2, "resistivity_times_mean_free_path_along_worst_axis_1e-16_ohm_m2": 16.6}, "structure": {"cell": {"a": 4.58, "b": 6.641, "c": 13.468}, "sites": [["Au", "4g", 0, 0.24, 0], ["Au", "4i", 0, 0, 0.1866], ["Au", "8l", 0, 0.2338, 0.3648], ["In", "4j", 0.5, 0, 0.3241], ["Ga", "2b", 0, 0.5, 0.5]], "relaxed_in": "r²SCAN", "starting_structure": "a calculated one from the Alexandria database"}, "ground_state": {"method": "r²SCAN", "program": "dft", "energy_above_hull_meV_per_atom": 23, "magnetic_order": "none"}, "notes_on_the_results": {"notes": ["The plasma frequency is 7.43 eV along a, 6.82 along b and 5.69 along c, with a root mean square of 6.69. On their own k-mesh, these sums have 0.28 states per eV and atom at the Fermi level.", "The resistivity times λ is 10.2 × 10⁻¹⁶ Ω m² along a, 12.2 along b and 16.6 along c, with a harmonic mean of 12.5.", "The remaining notes are on the crystal's structure and ground state.", "Started from a learned potential's guess instead, DFT relaxes the crystal into another form, with space group Immm and 19.02 Å³ per atom, which is 4 meV per atom lower."]}, "run_times": {"this_property": ["r²SCAN single point with band energies, 8 runs (11 atoms, 240 k-points): from 11 s (bands at 66 k-points) to 29 s (bands at 320 k-points) on 16 vCPUs (AMD EPYC), summing to 3.1 min.", "BoltzTraP2, band interpolation and Boltzmann transport, 4 runs (11 atoms, 6 bands): from 10 s (66 irreducible k-points) to 12 s (1,173 irreducible k-points) on 4 vCPUs (AMD EPYC), summing to 45 s.", "Together these used 53 vCPU-minutes."]}}